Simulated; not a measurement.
{"film": "amorphous InGaZnO₄ (cooled at 270 K/ps)", "defect": "one H in an oxygen vacancy", "method": "Plane-wave PAW DFT in VASP 6.6.1, with the potentials In_d, Ga_d_GW, Zn, O and H, at 450 eV, in a periodic amorphous cell of about 72 metal atoms, made self-consistent at the one k-point (¼, ¼, ¼). Each run begins with a rough one in PBEsol, which in a charged cell gives a BRMIX warning, as it starts from neutral atoms. Every run is a single point at a structure that r²SCAN relaxed in our DFT code, in a cell that a learned potential had quenched. A defect's structure is a minimum from a search about one site. It needn't be the lowest there, nor its charge the stable one. The cell has one defect for about 100 O, and a uniform background cancels any charge. Its O are matched to the perfect film's by the least movement, which also names any vacant site, and a distance from the defect is from the nearest of that site and its H. r²SCAN and LAK are meta-GGAs, and HSE06 is a screened hybrid. A hyperfine coupling, as ESR or ENDOR sees it, is between the cell's one unpaired electron and a nucleus, with the atoms at rest, scalar relativity and no spin–orbit coupling. It has an isotropic (Fermi contact) part and a dipolar one, and its principal values include both. The core's polarisation is included for O, and left out for the metals. The nuclear g-factors are 5.586 for ¹H, −0.758 for ¹⁷O, 1.231 for ¹¹⁵In, 1.344 for ⁶⁹Ga and 0.350 for ⁶⁷Zn, from PySCF's table. An atom's spin is that within its own sphere, so the atoms' spins add up to less than one, and H's small sphere holds only about 37% of a neutral H atom's. The spread is the share of the atoms over which the spin lies, by the participation ratio of their spins' sizes. The pattern's standard deviation is that in field of all the ESR lines together, resolved splittings included, from the couplings of all the cell's In, Ga and H, taken as those isotopes, over all directions, at a g of 2 and in a much greater field. It isn't one line's width, and where one nucleus gives most of it, ESR may see separate lines. In, Ga and Zn count as bonded to O within 2.65, 2.35 and 2.5 Å, and to H within 2.45, 2.2 and 2.25, and H to O within 1.3.", "film's_making": "The film is modelled by 8 cubic, periodic and stoichiometric cells of 168 atoms, with no surface and no hydrogen of their own. A learned potential cooled each from a melt, at 270 K/ps from 1,900 to 700 K, at no pressure. r²SCAN relaxed the cells to zero pressure, though a cube keeps a shear stress of about 1 GPa, and aged them: it put a vacancy (neutral, and +2) or a proton at each O, or a hydride beside each metal atom, relaxed, undid that and relaxed again, and kept any form that was over 0.04 eV lower with no O–O or metal–metal bond. A wider search can still find lower ones. A sputtered or ALD film isn't made so, and its structure may differ.", "known_errors": "Such a form is almost never the stable one, and many sites have none. Of about 2,100, 99% lay over the mean of the two neighbouring charges in HSE06, and a neutral H atom by 1.7 to 3.2 eV. In eight small radicals in r²SCAN, each element's largest principal values were on average within 3% of those of PySCF with all electrons. In another, whose spin lies in a p orbital of O, r²SCAN's isotropic part there was 50% too large, and HSE06's 4%. At a Zn with spin in its d shell, the core's term that is left out can exceed the isotropic coupling. In six defects' cells in r²SCAN, four k-points moved the largest isotropic coupling by at most 3%, though in three the gap closed, so a larger cell, which wasn't tried, might not hold the electron so. LAK's and HSE06's values are at r²SCAN's structure, and would differ at their own. No second code has repeated a film.", "lab_check": "Against the largest principal values at ten nuclei, of interstitial Zn in ZnSe, H in CaF₂, muonium in MgO and the radicals ZnH, GaO and InO, HSE06's median miss was 5%, with eight within 30%, which passes our bars of 15% and three quarters. r²SCAN's was 5%, and LAK's 6%. But the only Ga and In among them, in GaO and InO, were 46 and 68% too small in HSE06, 30 and 44% in r²SCAN, and 10 and 12% in LAK. We found no measured coupling of a vacancy, or in a film.", "series": "Hyperfine couplings: single H atoms in oxygen vacancies in amorphous InGaZnO₄ (cooled at 270 K/ps)", "cell": {"name": "cell 5, site 122", "atoms_with_no_defect": "In24 Ga24 Zn24 O96", "side_Å": 12.91, "film's_density_g/cm³": 5.75}, "charge": "0", "hydrogen_is": "H on metal", "metals_about_the_vacant_site_in_the_perfect_film": "InGa2", "atoms_within_4_Å_of_the_defect_or_described_below,_by_their_numbers_in_this_cell,_xyz_in_Å": "the vacant site: -0.23 -0.76 0.17; H 167: 0.00 0.00 0.00; Ga 31: 1.18 -0.29 1.03; Ga 27: -1.65 -0.20 -0.52; O 130: -1.59 -1.90 0.23; O 95: -1.28 1.28 -1.56; O 148: -0.43 -0.26 2.57; O 107: 2.47 0.01 -0.54; O 153: 1.82 -1.89 1.59; Zn 64: -1.69 -1.81 2.39; O 150: 1.59 1.19 2.10; O 72: 0.72 -1.24 -2.60; O 133: -1.29 2.50 1.52; Ga 37: 2.54 -1.11 -1.99; Zn 61: -1.98 1.06 2.57; O 106: -3.43 0.26 -0.53; In 20: 0.58 -3.37 -1.93; Ga 30: -0.32 1.67 -3.06; In 18: 0.72 3.12 1.61; Zn 53: 0.77 -2.66 3.07; O 131: -3.17 -0.61 2.33; O 138: 0.65 3.57 -0.43; In 0: -3.24 -3.12 0.01; O 127: 2.61 -2.88 -1.58; O 96: 1.54 1.90 -3.12; Zn 48: -2.16 -4.02 -2.43; In 1: -3.53 -5.55 -4.88; Ga 29: 2.65 -4.56 -4.69; O 94: 0.76 -4.99 -0.51", "about_this_form": ["The perfect film here is a lower form of the cell, to which the search for this defect led."], "electrons": "one more than O²⁻, OH⁻, H⁻ and H₂ need", "energy_over_the_mean_of_the_two_neighbouring_charges'_forms_in_HSE06_in_dft,_which_is_positive_if_this_form_is_never_the_stable_one_eV": 0.6, "spin's_spread": {"r²SCAN": 0.045, "LAK": 0.043, "HSE06": 0.037}, "atom_with_the_most_spin_in_its_sphere": {"r²SCAN": "In 20", "LAK": "In 20", "HSE06": "In 20"}, "nuclei,_which_are_any_H_and_the_atoms_with_the_most_spin_or_contact_density": [{"nucleus": "¹H of atom 167", "neighbours_(and_how_many_O_each_metal_has)": "Ga at 1.59 Å (4 O), Ga at 1.74 Å (3 O); nearest O at 2.39 and 2.49 Å", "spin_in_s,_p_and_d": {"r²SCAN": "0.001 0.000 0.000", "LAK": "0.001 0.000 0.000", "HSE06": "0.001 0.000 0.000"}, "isotropic_coupling_MHz": {"r²SCAN": 3.2, "LAK": 2.4, "HSE06": 2.8}, "principal_values_MHz": {"r²SCAN": [2.2, 2.6, 4.7], "LAK": [1.4, 1.8, 4.0], "HSE06": [1.8, 2.1, 4.4]}}, {"nucleus": "¹¹⁵In of atom 20", "neighbours": "O at 2.11, 2.16, 2.21 and 2.23 Å; nearest metal Zn at 2.86 Å", "from_the_defect_Å": 3.44, "in_the_perfect_film": "O at 1.99, 2.09, 2.15, 2.23 and 2.35 Å; nearest metal Ga at 3.02 Å", "moved_from_there_Å": 1.77, "spin_in_s,_p_and_d": {"r²SCAN": "0.119 0.070 0.009", "LAK": "0.129 0.078 0.006", "HSE06": "0.143 0.073 0.011"}, "isotropic_coupling_MHz": {"r²SCAN": 3724, "LAK": 3767, "HSE06": 4028}, "principal_values_MHz": {"r²SCAN": [3644, 3648, 3880], "LAK": [3681, 3683, 3938], "HSE06": [3941, 3944, 4200]}}, {"nucleus": "¹⁷O of atom 94", "neighbours_(and_how_many_O_each_metal_has)": "Zn at 1.97 Å (4 O), Zn at 1.99 Å (4 O), In at 2.16 Å (4 O), Zn at 2.24 Å (4 O)", "from_the_defect_Å": 4.4, "in_the_perfect_film": "Zn at 1.90 Å (4 O), Zn at 1.91 Å (4 O), In at 1.99 Å (5 O)", "moved_from_there_Å": 0.94, "spin_in_s,_p_and_d": {"r²SCAN": "0.008 0.096 0.000", "LAK": "0.008 0.098 0.000", "HSE06": "0.009 0.096 0.000"}, "isotropic_coupling_MHz": {"r²SCAN": -70, "LAK": -73, "HSE06": -73}, "principal_values_MHz": {"r²SCAN": [-52, -52, -106], "LAK": [-56, -56, -107], "HSE06": [-54, -54, -110]}}, {"nucleus": "⁶⁷Zn of atom 48", "neighbours": "O at 1.86, 1.88 and 2.00 Å; nearest metal In at 2.82 Å", "from_the_defect_Å": 4.59, "in_the_perfect_film": "O at 1.90, 1.98, 1.99 and 2.03 Å; nearest metal In at 2.86 Å", "moved_from_there_Å": 0.23, "spin_in_s,_p_and_d": {"r²SCAN": "0.021 0.043 0.021", "LAK": "0.021 0.045 0.020", "HSE06": "0.023 0.044 0.018"}, "isotropic_coupling_MHz": {"r²SCAN": 91, "LAK": 88, "HSE06": 95}, "principal_values_MHz": {"r²SCAN": [79, 84, 111], "LAK": [75, 80, 108], "HSE06": [83, 87, 114]}}, {"nucleus": "¹⁷O of atom 72", "neighbours_(and_how_many_O_each_metal_has)": "Ga at 1.88 Å (4 O), Ga at 1.92 Å (4 O), In at 2.23 Å (4 O)", "from_the_defect_Å": 2.97, "in_the_perfect_film": "Ga at 1.85 Å (4 O), Ga at 1.89 Å (4 O)", "moved_from_there_Å": 0.5, "spin_in_s,_p_and_d": {"r²SCAN": "0.006 0.053 0.000", "LAK": "0.006 0.056 0.000", "HSE06": "0.007 0.053 0.000"}, "isotropic_coupling_MHz": {"r²SCAN": -56.0, "LAK": -58.2, "HSE06": -56.9}, "principal_values_MHz": {"r²SCAN": [-45.6, -45.7, -76.7], "LAK": [-48.2, -48.3, -78.3], "HSE06": [-46.3, -46.4, -78.2]}}, {"nucleus": "¹¹⁵In of atom 1", "neighbours": "O at 2.03, 2.06, 2.11 and 2.13 Å; nearest metal Zn at 3.09 Å", "from_the_defect_Å": 7.7, "in_the_perfect_film": "O at 2.10, 2.14, 2.16, 2.18, 2.45 and 2.54 Å; nearest metal Zn at 3.03 Å", "moved_from_there_Å": 0.28, "spin_in_s,_p_and_d": {"r²SCAN": "0.003 0.003 0.001", "LAK": "0.003 0.003 0.001", "HSE06": "0.003 0.002 0.001"}, "isotropic_coupling_MHz": {"r²SCAN": 98, "LAK": 85, "HSE06": 83}, "principal_values_MHz": {"r²SCAN": [95, 95, 104], "LAK": [81, 82, 91], "HSE06": [80, 80, 89]}}, {"nucleus": "⁶⁹Ga of atom 29", "neighbours": "O at 1.86, 1.86, 1.88, 2.09 and 2.14 Å; nearest metal Ga at 3.22 Å", "from_the_defect_Å": 6.81, "in_the_perfect_film": "O at 1.85, 1.85, 1.86, 2.13 and 2.17 Å; nearest metal In at 3.03 Å", "moved_from_there_Å": 0.21, "spin_in_s,_p_and_d": {"r²SCAN": "0.003 0.002 0.001", "LAK": "0.003 0.002 0.001", "HSE06": "0.003 0.003 0.001"}, "isotropic_coupling_MHz": {"r²SCAN": 53.3, "LAK": 48.0, "HSE06": 48.6}, "principal_values_MHz": {"r²SCAN": [51.3, 51.4, 57.1], "LAK": [45.9, 46.0, 52.1], "HSE06": [46.5, 46.6, 52.6]}}], "ESR_pattern's_standard_deviation_mT": {"whole": {"r²SCAN": 382.4, "LAK": 386.9, "HSE06": 413.6}, "without_the_nucleus_that_adds_most": {"r²SCAN": 11.6, "LAK": 10.0, "HSE06": 9.7}}, "run_times": ["r²SCAN single point with spin, and hyperfine couplings, in VASP (168 atoms): 2,424 s on 16 vCPUs (Intel Xeon).", "LAK single point with spin, and hyperfine couplings, in VASP (168 atoms): 1,612 s on 16 vCPUs (Intel Xeon).", "HSE06 single point with spin, and hyperfine couplings, in VASP (168 atoms): 3,584 s on 32 vCPUs (AMD EPYC)."]}